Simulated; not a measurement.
{"material": "ZrO2 with Ti on 6.25% of the cation sites, as a (001) film at +1% biaxial strain", "series": ["Fluorite oxides with 2 Ti on cation sites, in a cell of 32 formula units, as a (001) film at +1% strain: the host changes", "ZrO2 with 2 X on cation sites, in a cell of 32 formula units, as a (001) film at +1% strain: the element X changes", "ZrO2 with 2 Ti on cation sites, in a cell of 32 formula units, as a (001) film: the strain changes"], "method": "Plane-wave PAW DFT in our DFT code, with static nuclei, in a neutral periodic cell of 32 formula units, Zr30Ti2O64. Structures were searched with the learned potential PET-MAD, which also proposed the steps, and relaxed on r²SCAN+rVV10's forces at the k-point (¼, ¼, ¼). Values in r²SCAN, PBEsol and LDA are each relaxed again in that functional, on its own lattice, and HSE06's are single points on the r²SCAN+rVV10 structures. Energies, gaps and charges are taken on four k-points that include Γ, after a search for lower electronic states, which also tries spin in the main method, and in the others if the gap is narrow. A gap is between the last filled and the first empty level there, a defect's included. The smooth cutoff is centred at 570 eV, or 510 eV in HSE06. The film is a bulk cell with no surfaces, whose plane is held at this strain from the same composition's stress-free polar phase (positive is tensile). It can stretch and shear out of that plane. The polar phase's long axis is a, its polar and spacer layers alternate along b, and its polar axis is c. Space groups are those of the pure oxides. Each phase was tested for a plateau by relaxing its atoms further, towards 0.001 eV/Å, and then its cell if they moved, and any fall of over 0.5 meV per formula unit was kept. The cations are in one fixed quasi-random arrangement. Coordinations are Hoppe's effective ones, with their weighted bond lengths. The search for the tetragonal phase leans against forms in which Hf and Zr lose their eighth bond, and of two searches for a sevenfold phase, one that keeps it whole is preferred to one that half collapses. Each rival phase is clamped to the same plane, in the lowest of the orientations that fit it best. The polar phase has the film's named orientation, and is listed again in its own lowest one, which is the fair match for its rivals. Lattices are in the first one's axes. The orientations that are tried follow the pure phase's shape and symmetry, so with dopants or vacancies an untried one can lie lower. The other methods keep the main one's orientations, which needn't be their lowest, as the functionals differ in how far they favour a denser one. A phase that wasn't found may last in an orientation that fits less well. Two cells' levels are lined up by the mean electrostatic potential at their O atoms. There is no vibrational, surface or interface energy.", "known_errors": ["The checks against measurements give mean differences, for r²SCAN+rVV10 unless another method is named. Our marks were set beforehand. A value's is in brackets, and changes between compositions or stresses have to be within 50% of their size, with 80% going the right way.", "The polar phase's lattice constants, against measured ones of HfO2 with Ce, Y or Zr and of ZrO2: 0.6% off on 16 values (mark 1%). This met our marks.", "The HSE06 gap, against a film of Hf0.5Zr0.5O2: 6% too high on 1 value (mark 10%). This met our marks.", "The tetragonal phase's energy over the monoclinic's at 0 K, against the heats of that change in hot HfO2 and ZrO2: 28% too high on 2 values (mark 30%); the change is 98% off. This missed our marks.", "Whether the dopants with which one lab found a high remanent polarisation (Y, La, Sr, Ba, Nd, Sm and Er) favour polar over monoclinic HfO2, at 6.25%, more than those with a low one (Al, Ga, In, Mg, Co and Ni): 42 of 42 pairs go the right way. This met our marks. The order within either group wasn't tested.", "Which way HfO2's phases move with more Y, Sr, Ba, Mg or Ce, against experiment: 5 of 6 go the right way. This met our marks. The wrong one is Mg's.", "Other dopants weren't checked, nor the effects of vacancies or strain.", "VASP's r²SCAN+rVV10 differs by 6% on 23 energies (of 36 meV per formula unit on average).", "In undoped crystals, on 33 energies (of 47 meV per formula unit on average), the differences from the RPA are 6% for r²SCAN+rVV10, 33% for r²SCAN, 13% for PBEsol, 35% for LDA and 50% for HSE06.", "A doped cell's stress-free phases are searched twice, the second time harder. So a lower form may remain.", "Another quasi-random arrangement of the dopants changed 84 energies between phases by 24% on average, and 28 meV per formula unit at most."], "doubts": ["Some of these results are doubtful; see the notes after them."], "lowest_of_these": {"PBEsol": "monoclinic", "LDA": "monoclinic", "HSE06": "monoclinic"}, "phases": {"polar orthorhombic (Pca2₁)": {"search": "PET-MAD relaxed 17 starts, of which 17 kept this phase, and r²SCAN+rVV10 refined 1.", "PBEsol": {"a_b_c_A": [5.301, 5.08, 5.031], "angles_deg": [90.4, 90.0, 90.0]}, "LDA": {"a_b_c_A": [5.253, 5.045, 4.983], "angles_deg": [90.3, 90.0, 90.0]}, "gap_eV": {"PBEsol": 3.04, "LDA": 3.04, "HSE06": 4.71}}, "monoclinic (P2₁/c)": {"search": "PET-MAD relaxed 21 starts, of which 21 kept this phase, and r²SCAN+rVV10 refined 4.", "PBEsol": {"a_b_c_A": [5.301, 5.08, 5.228], "angles_deg": [99.4, 90.0, 90.0]}, "LDA": {"a_b_c_A": [5.253, 5.045, 5.176], "angles_deg": [99.3, 90.0, 90.0]}, "gap_eV": {"PBEsol": 3.05, "LDA": 3.08, "HSE06": 4.71}, "last_filled_and_first_empty_levels'_shifts_from_the_polar_phase_eV": {"HSE06": [-0.06, -0.06]}}, "antipolar orthorhombic (Pbca)": {"search": "PET-MAD relaxed 18 starts, of which 18 kept this phase, and r²SCAN+rVV10 refined 2.", "PBEsol": {"a_b_c_A": [5.301, 5.08, 4.96]}, "LDA": {"a_b_c_A": [5.253, 5.045, 4.925]}, "gap_eV": {"PBEsol": 3.01, "LDA": 3.04, "HSE06": 4.63}, "last_filled_and_first_empty_levels'_shifts_from_the_polar_phase_eV": {"HSE06": [-0.11, -0.18]}}, "tetragonal (P4₂/nmc)": {"search": "PET-MAD relaxed 17 starts, of which 17 kept this phase, and r²SCAN+rVV10 refined 2.", "LDA": {"a_b_c_A": [5.253, 5.045, 5.0], "angles_deg": [90.9, 87.8, 90.0]}, "gap_eV": {"LDA": 3.5, "HSE06": 5.21}, "last_filled_and_first_empty_levels'_shifts_from_the_polar_phase_eV": {"HSE06": [-0.16, 0.34]}}, "best-oriented polar": {"search": "PET-MAD relaxed 18 starts, of which 18 kept this phase, and r²SCAN+rVV10 refined 2.", "PBEsol": {"a_b_c_A": [5.301, 5.08, 5.009], "angles_deg": [90.4, 90.0, 90.0]}, "LDA": {"a_b_c_A": [5.253, 5.045, 4.966], "angles_deg": [90.3, 90.0, 90.0]}, "gap_eV": {"PBEsol": 3.05, "LDA": 3.05, "HSE06": 4.72}, "last_filled_and_first_empty_levels'_shifts_from_the_polar_phase_eV": {"HSE06": [-0.01, 0.0]}}, "non-polar orthorhombic (Pbcn)": {"not_found": "It wasn't found without stress, so it wasn't tried as a film."}}, "notes_on_the_results": {"doubts": ["The cell that is listed as tetragonal is so only on average. It has distorted with the cell's own period, and only 67% of the Hf and Zr that could have eight bonds keep them. An undistorted tetragonal phase would lie higher.", "In r²SCAN, the tetragonal phase relaxed to a structure nearer to the monoclinic phase. It ended 0.09 Å rms from the pure monoclinic phase, with 0 atoms over 0.7 Å from its sites, and 14% of the way to the tetragonal phase.", "In PBEsol, the tetragonal phase relaxed to a structure nearer to the monoclinic phase. It ended 0.07 Å rms from the pure monoclinic phase, with 0 atoms over 0.7 Å from its sites, and 9% of the way to the tetragonal phase."]}, "run_times": ["one phase's search with PET-MAD, and its r²SCAN+rVV10 relaxations in our DFT code, 5 runs (96 atoms): 165 to 305 s each on 4 vCPUs (AMD EPYC).", "one phase's search with PET-MAD, and its r²SCAN+rVV10 relaxations in our DFT code, 5 runs (96 atoms): 132 to 259 s each on 8 vCPUs (AMD EPYC).", "tighter r²SCAN+rVV10 relaxations of the phases in our DFT code, 6 runs (96 atoms): 72 to 177 s each on 8 vCPUs (Intel Xeon).", "one phase's r²SCAN+rVV10 relaxations in our DFT code as a clamped film, with starts and steps from PET-MAD, 5 runs (96 atoms): 134 to 781 s each on 8 vCPUs (AMD EPYC, Intel Xeon).", "r²SCAN+rVV10 single points in our DFT code, with a search for lower electronic states and Bader charges (96 atoms): 2,880 s on 8 vCPUs (Intel Xeon).", "the phases, bands and saddle relaxed again in r²SCAN, in our DFT code, with steps from PET-MAD (96 atoms): 3,250 s on 8 vCPUs (Intel Xeon).", "tighter r²SCAN relaxations of the phases in our DFT code (96 atoms): 198 s on 8 vCPUs (Intel Xeon).", "r²SCAN single points in our DFT code, with a search for lower electronic states (96 atoms): 554 s on 8 vCPUs (AMD EPYC).", "the phases, bands and saddle relaxed again in PBEsol, in our DFT code, with steps from PET-MAD (96 atoms): 2,880 s on 8 vCPUs (Intel Xeon).", "tighter PBEsol relaxations of the phases in our DFT code (96 atoms): 160 s on 8 vCPUs (Intel Xeon).", "PBEsol single points in our DFT code, with a search for lower electronic states (96 atoms): 134 s on 8 vCPUs (AMD EPYC).", "the phases, bands and saddle relaxed again in LDA, in our DFT code, with steps from PET-MAD (96 atoms): 2,642 s on 8 vCPUs (Intel Xeon).", "tighter LDA relaxations of the phases in our DFT code (96 atoms): 266 s on 8 vCPUs (Intel Xeon).", "LDA single points in our DFT code, with a search for lower electronic states (96 atoms): 168 s on 8 vCPUs (AMD EPYC).", "HSE06 single points in our DFT code, with a search for lower electronic states, 3 runs (96 atoms): 60 to 154 s each on one H100."]}